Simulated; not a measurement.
{"formula": "MnSO4·5H2O", "space_group": "P-1", "property": "a calculation that gave no result", "of": {"calculation": "magnetocrystalline anisotropy", "settings": {"functional": "r2SCAN", "self-consistent": false}}, "method": {"name": "magnetocrystalline anisotropy, for the crystal as relaxed in r²SCAN+U+rVV10 (U = 1.7 eV on Mn)", "program": "dft"}, "notes": ["The remaining notes are on the crystal's structure and ground state.", "In our tests on oxides of divalent Mn or Ni, the gap in r²SCAN with a U was mostly too narrow, by up to 1.8 eV.", "r²SCAN+U+rVV10 can choose the wrong magnetic order, or give one to a crystal that really has none."], "caution": "The crystal's structure or ground state is in some doubt; see the notes after the results.", "structure": {"cell": {"a": 6.11, "b": 6.227, "c": 10.504, "alpha": 75.79, "beta": 82.08, "gamma": 70.4}, "sites": [["Mn", "1a", 0, 0, 0], ["Mn", "1g", 0, 0.5, 0.5], ["H", "2i", 0.0956, 0.33, 0.1046], ["H", "2i", 0.1365, 0.1398, 0.7097], ["H", "2i", 0.1774, 0.6201, 0.8754], ["H", "2i", 0.2236, 0.8036, 0.5139], ["H", "2i", 0.2551, 0.9317, 0.2964], ["H", "2i", 0.2672, 0.6126, 0.6466], ["H", "2i", 0.28, 0.12, 0.3625], ["H", "2i", 0.3693, 0.1408, 0.628], ["H", "2i", 0.3769, 0.1649, 0.8685], ["H", "2i", 0.4543, 0.8879, 0.8882], ["S", "2i", 0.3482, 0.531, 0.2122], ["O", "2i", 0.0313, 0.7295, 0.902], ["O", "2i", 0.156, 0.6969, 0.5791], ["O", "2i", 0.1758, 0.7679, 0.1776], ["O", "2i", 0.2011, 0.1771, 0.6206], ["O", "2i", 0.291, 0.4207, 0.3492], ["O", "2i", 0.324, 0.0278, 0.8981], ["O", "2i", 0.3308, 0.9526, 0.366], ["O", "2i", 0.3443, 0.3864, 0.1211], ["O", "2i", 0.4169, 0.4434, 0.7952]], "relaxed_in": "r²SCAN+U+rVV10 (U = 1.7 eV on Mn)", "starting_structure": "a measured one from the Crystallography Open Database"}, "ground_state": {"method": "r²SCAN+U+rVV10", "program": "dft", "energy_above_hull_meV_per_atom": 0, "magnetic_order": "ferromagnetic", "kind_of_order_is_decided_in_this_method": false}, "notes_on_the_results": {"notes": ["The anisotropy is not settled, since second variation comes out unstable, and self-consistent runs alone aren't made for an order of so low a symmetry. The finest k-mesh has 32 points, with a smearing of 0.05 eV. An unstable response may be the method's fault, or the calculated collinear order may be no minimum.", "The remaining notes are on the crystal's structure and ground state.", "The magnetic order is undecided, since the lowest states are too close to rank with confidence.", "The gap depends on the order: in r²SCAN+U+rVV10 and on the same k-points, another state, with opposed spins and no net moment, has a gap that is 0.18 eV wider."]}, "run_times": {"this_calculation": ["r²SCAN single point with force-theorem magnetic anisotropy, stopped by an error, 3 runs (42 atoms, 32 k-points, spin-polarised): 56 to 83 s each on 16 vCPUs (AMD EPYC), summing to 3.4 min.", "r²SCAN single point (42 atoms, 32 k-points, spin-polarised): 34 s on 16 vCPUs (AMD EPYC).", "pymatgen, Ewald sums of magnetic dipoles: 2 s on 4 vCPUs (AMD EPYC).", "Together these used 63 vCPU-minutes."]}}